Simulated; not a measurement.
{"formula": "Ba2PdO3", "space_group": "Immm", "property": "phonon spectrum", "method": {"name": "harmonic phonons by finite displacements in r²SCAN", "program": "Our DFT code for the forces and phonopy 4.13 for the interpolation, with our own scripts for the force constants and sums", "known_error": "In our tests of r²SCAN, 11 of 136 crystals with a measured structure had an imaginary mode, and in 7 crystals whose lowest mode was at 20i to 73i cm⁻¹, VASP's lay within 9 cm⁻¹ of it."}, "notes": ["The force constants are from frozen waves at 12 distinct wavevectors, on a superlattice that is at least 11 Å across. The softest waves were calculated again with more k-points.", "The zone's boundary is listed only where a wave doubles the cell.", "A negative frequency is an imaginary one.", "Wavevectors q are in the reciprocal axes of the conventional cell."], "caution": "Some of these results are doubtful; see the notes after them.", "structure": {"cell": {"a": 3.847, "b": 4.102, "c": 13.313}, "sites": [["Ba", "4i", 0, 0, 0.3546], ["Pd", "2a", 0, 0, 0], ["O", "2d", 0.5, 0, 0.5], ["O", "4i", 0, 0, 0.1546]], "relaxed_in": "r²SCAN", "starting_structure": "a measured one from the Crystallography Open Database"}, "values": {"has_imaginary_modes": true, "most_imaginary_frequency_cm-1": -24, "most_imaginary_at": "q = (0, 1/2, 0)", "highest_frequency_cm-1": 660, "optical_frequencies_at_gamma_cm-1": [15, 88, 90, 120, 146, 153, 168, 170, 222, 245, 254, 312, 422, 492, 505], "frequencies_at_zone_boundary_cm-1": {"q = (0, 1/2, 1/2)": [-23, 34, 84, 99, 118, 126, 127, 143, 148, 172, 210, 236, 275, 368, 385, 466, 481, 643], "q = (0, 0, 1)": [42, 49, 55, 64, 67, 104, 123, 123, 134, 165, 170, 245, 247, 251, 315, 505, 505, 512], "q = (1/2, 0, 1/2)": [58, 76, 79, 89, 97, 100, 105, 154, 161, 172, 193, 286, 297, 334, 340, 452, 486, 502], "q = (1/2, 1/2, 0)": [76, 89, 99, 103, 111, 130, 134, 136, 165, 183, 200, 219, 265, 269, 336, 444, 474, 634]}, "dispersion_cm-1": {"(ζ, 0, 0)": {"ζ = 0": [0, 0, 0, 15, 88, 90, 120, 146, 153, 168, 170, 222, 245, 254, 312, 422, 492, 505], "ζ = 1/4*": [42, 45, 61, 82, 101, 101, 132, 132, 147, 185, 202, 249, 270, 310, 334, 429, 491, 532], "ζ = 1/2": [58, 76, 79, 93, 98, 104, 105, 152, 158, 172, 197, 286, 290, 340, 344, 447, 488, 502], "ζ = 3/4*": [52, 69, 70, 73, 86, 112, 130, 130, 138, 186, 197, 255, 273, 294, 328, 477, 494, 524], "ζ = 1": [42, 49, 55, 64, 67, 104, 123, 123, 134, 165, 170, 245, 247, 251, 315, 505, 505, 512]}, "(0, ζ, 0)": {"ζ = 0": [0, 0, 0, 15, 88, 90, 120, 146, 153, 168, 170, 222, 245, 254, 312, 422, 492, 505], "ζ = 1/4*": [-32, 44, 80, 90, 92, 101, 137, 151, 160, 163, 184, 191, 261, 322, 351, 433, 483, 584], "ζ = 1/3*": [-36, 43, 88, 100, 106, 108, 132, 137, 158, 166, 201, 211, 268, 341, 371, 442, 482, 615], "ζ = 1/2": [-24, 28, 84, 107, 108, 126, 132, 144, 147, 169, 210, 237, 275, 359, 393, 463, 482, 643], "ζ = 3/4*": [39, 68, 75, 91, 103, 103, 137, 144, 158, 173, 174, 188, 262, 326, 356, 486, 491, 592], "ζ = 1": [42, 49, 55, 64, 67, 104, 123, 123, 134, 165, 170, 245, 247, 251, 315, 505, 505, 512]}, "(0, 0, ζ)": {"ζ = 0": [0, 0, 0, 15, 88, 90, 120, 146, 153, 168, 170, 222, 245, 254, 312, 422, 492, 505], "ζ = 1/4*": [14, 16, 22, 31, 86, 88, 120, 143, 159, 165, 172, 234, 245, 253, 313, 450, 494, 505], "ζ = 1/2": [27, 32, 33, 64, 80, 82, 121, 135, 156, 163, 173, 246, 247, 252, 314, 493, 505, 505], "ζ = 3/4*": [38, 42, 46, 72, 73, 91, 122, 127, 143, 164, 172, 247, 247, 251, 315, 494, 505, 523], "ζ = 1": [42, 49, 55, 64, 67, 104, 123, 123, 134, 165, 170, 245, 247, 251, 315, 505, 505, 512]}}, "density_of_states": {"bin_width_cm-1": 40, "percent_of_modes": [2, 11, 21, 16, 10, 6, 6, 5, 6, 1, 1, 7, 4, 1, 1, 2, 1], "percent_imaginary": 0.3}, "mean_frequency_cm-1": null, "zero_point_energy_meV_per_atom": null, "vibrational_entropy_J_per_K_mol_atoms": null, "isochoric_heat_capacity_J_per_K_mol_atoms": null}, "ground_state": {"method": "r²SCAN", "program": "our DFT code", "energy_above_hull_meV_per_atom": 0, "magnetic_order": "none"}, "notes_on_the_results": {"notes": ["With so small a gap the electrons are smeared by 0.15 eV, as a metal's are, which can put some of them across it.", "The band gap in r²SCAN is too small for Born charges, so the LO–TO splitting is left out near Γ, and the top of each band of modes may be too low. So may the highest frequency, and any gap between the bands may be too wide or not be real.", "There are imaginary modes at 2 of the 12 wavevectors that were calculated. The lowest calculated mode is 24i cm⁻¹ at q = (0, 1/2, 0). It has 62% of its kinetic energy on Ba and 38% on O, and moves the atoms mostly along a. O moves furthest. So the crystal would probably distort at 0 K, unless zero-point motion prevents it. Heat can make such a structure stable, which harmonic phonons can't show. The interpolation between the waves goes down to 36i cm⁻¹, which may be its own error.", "The sums over the modes don't count as values, since they need every mode to be real. With every imaginary mode, which is 0.3% of all, taken as a real one of the same size, the sums over the zone give a mean frequency of 222 cm⁻¹, a zero-point energy of 41.2 meV per atom, and at 298 K an entropy of 30.9 and a heat capacity of 22.1 J/(K·mol of atoms). The lowest gap in the spectrum runs from 393 to 422 cm⁻¹.", "The dispersion's lines are in the reciprocal axes of the conventional cell, and run from Γ up to the wave that doubles the primitive cell. A point with * is interpolated, which is least sure for the lowest branches, and can make a real mode imaginary. A mode with * that lies below the lowest calculated one may be the interpolation's own error. Here the interpolation may well make the lowest modes too soft. Without the LO–TO splitting, its longitudinal modes may be too low at ζ = 0, and any interpolated point is less sure.", "The remaining notes are on the crystal's structure and ground state.", "In r²SCAN, a gap as narrow as this crystal's is often half the real one, or less."]}, "run_times": {"this_property": ["Our DFT code, r²SCAN single point (6 atoms, 960 k-points): 22 s on 4 vCPUs (AMD EPYC).", "Our DFT code, r²SCAN single point, 18 runs: from 13 s (6 atoms, 960 k-points) to 38 s (12 atoms, 480 k-points) on 16 vCPUs (AMD EPYC), summing to 7.6 min.", "Our DFT code, r²SCAN single point, 62 runs: from 13 s (6 atoms, 2,304 k-points) to 2.4 min (24 atoms, 576 k-points) on 16 vCPUs (AMD EPYC), summing to 63 min.", "phonopy, phonon spectrum and thermal properties from given force constants (6 atoms): 2 s on 4 vCPUs (Intel Xeon).", "phonopy, phonon density of states from given force constants (6 atoms): 1 s on 4 vCPUs (Intel Xeon).", "phonopy, phonon dispersion from given force constants (6 atoms): 1 s on 4 vCPUs (Intel Xeon).", "Together these used 19 vCPU-hours."]}}